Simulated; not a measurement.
{"formula": "YSiSe3", "space_group": "P2_1/c", "property": "point defect", "of": {"defect": "Se vacancy", "site": ["Se", "4e", 0.2777, 0.6933, 0.9328]}, "method": {"name": "DD-RSH-CAM supercell at one k-point, with the atoms held where r²SCAN left them after a search in PBEsol, and corrected for its size", "program": "VASP 6.6.1, with our DFT code for the band gap and the permittivities, and pydefect 0.10.1 for the correction", "known_error": "Seven anion vacancies' levels were 0.2 eV from measured ones on average."}, "notes": ["Only the nearest neighbours are listed, so longer bonds may be left out.", "The remaining notes are on the crystal's structure and ground state.", "The gap in r²SCAN is typically 20 to 30% too narrow, by our tests."], "caution": "Some of these results are doubtful; see the notes after them.", "structure": {"cell": {"a": 6.759, "b": 7.465, "c": 11.584, "beta": 122.96}, "sites": [["Y", "4e", 0.2043, 0.1239, 0.2512], ["Si", "4e", 0.1421, 0.6029, 0.0637], ["Se", "4e", 0.0806, 0.1747, 0.9275], ["Se", "4e", 0.2777, 0.6933, 0.9328], ["Se", "4e", 0.4171, 0.0267, 0.7646]], "relaxed_in": "r²SCAN", "starting_structure": "a calculated one from the Alexandria database"}, "values": {"host_band_gap_eV": 2.94, "stable_charges": [2, 0, -2, -4], "further_charges_may_be_stable": true, "transition_levels": [{"charges": "+2/0", "above_valence_band_eV": 0.96, "below_conduction_band_eV": 1.98}, {"charges": "0/-2", "above_valence_band_eV": 2.41, "below_conduction_band_eV": 0.53}, {"charges": "-2/-4", "above_valence_band_eV": 2.66, "below_conduction_band_eV": 0.27}]}, "ground_state": {"method": "r²SCAN", "program": "our DFT code", "energy_above_hull_meV_per_atom": 28, "magnetic_order": "none"}, "notes_on_the_results": {"notes": ["Charges from +2 to −4 were calculated, in a supercell of 60 atoms whose images lie 10.1 Å apart. There, at one mean-value k-point, away from Γ, VASP relaxed 20 defect structures with PBEsol, and then, with r²SCAN, the best at each charge that the defect held. A relaxation stops, often at its first step in the second functional, once it is predicted to gain under 4 meV more in the first or 8 meV in the second, and that gain is counted. One that runs out of steps may have up to 50 meV left. The size correction (after Kumagai and Oba) uses a static permittivity taken as 13.8 to 18.0 by axis. In our DFT code's perturbation theory with r²SCAN a polar vibration is too near zero in frequency to fix the permittivity, and that vibration is taken as real and very soft. Of three sites it is on the one that is lowest at a charge of 0, by 0.04 and 0.08 eV in PBEsol. Its other charges were started only there, and on another site its levels may differ.", "VASP then ran DD-RSH-CAM on seven of the defect's structures and on the perfect cell, with the atoms held. Those are the states that were stable in r²SCAN or might become so, and the hybrid hasn't tested any other charge. The valence-band top is the perfect cell's highest level, moved by r²SCAN's step from its k-point to the true top, and the gap of 2.9 eV is DD-RSH-CAM's by our DFT code. DD-RSH-CAM's share of exact exchange falls from 100% at short range to 14% at long range, which is the inverse of the crystal's electronic permittivity, and is half way between at 0.4 Å.", "As the Fermi level rises through the gap, the defect's charge goes from +2 to 0, then −2, then −4. (+2/0) lies 0.96 eV above the valence-band top and 1.98 eV below the conduction-band bottom. It takes more than one electron at once, but there the charge +1 lies 0.04 eV higher, so near that a negative U isn't shown. (0/−2) lies 2.41 eV above the valence-band top and 0.53 eV below the conduction-band bottom. It takes more than one electron at once (negative U), and there the charge −1 lies 0.18 eV higher. (−2/−4) lies 2.66 eV above the valence-band top and 0.27 eV below the conduction-band bottom. It takes more than one electron at once, but there the charge −3 lies 0.08 eV higher, so near that a negative U isn't shown.", "Counting from the valence-band top, the study from r²SCAN's energies, in HSE06's gap of 2.7 eV, has (+2/0) at 0.70 eV; (0/−2) at 2.24 eV; (−2/−4) at 2.42 eV. That puts (+2/0) 2.02 eV, (0/−2) 0.48 eV and (−2/−4) 0.30 eV below HSE06's conduction-band bottom.", "At a charge of 0, its nearest Si (at first 2.26 Å away) moves about 0.5 Å inwards. At a charge of −2, one Si atom nearby moves 1.0 Å towards the site, and then has 1 Si at 2.35 Å and 1 Se at 2.42 Å. At a charge of +2, its nearest Si (at first 2.26 Å away) moves about 0.6 Å outwards, and one Se and one Si have formed a bond of 2.59 Å. At a charge of −4, one Si atom nearby moves 1.6 Å towards the site, and then has 1 Si at 2.29 Å.", "That near the conduction-band bottom, and at so high a charge, (−2/−4) may not lie in the gap at all, given the error of the correction for the cell's size."]}, "run_times": {"this_property": ["Our DFT code, r²SCAN DFPT permittivity and Born charges with their ground state (20 atoms, 36 k-points, further k-points of its own for the field's response): 48 s on 16 vCPUs (AMD EPYC).", "Our DFT code, RPA@r²SCAN dielectric matrix at one q-point with its ground state (20 atoms, 2 k-points, 2,046 empty bands, 150 eV screening cutoff): 1.7 min on 16 vCPUs (AMD EPYC).", "Our DFT code, DD-RSH-CAM single point (20 atoms, 24 k-points): 1.9 min on 32 vCPUs (Intel Xeon).", "Our DFT code, DD-RSH-CAM's screened stand-in single point with band energies (20 atoms, 24 k-points, bands at 2 k-points): 2.5 min on 32 vCPUs (Intel Xeon).", "Our DFT code, r²SCAN single point (20 atoms, 24 k-points): 16 s on 4 vCPUs (AMD EPYC).", "Our DFT code, HSE06 single point with band energies (20 atoms, 24 k-points, bands at 2 k-points): 2.2 min on 32 vCPUs (AMD EPYC).", "Our DFT code, r²SCAN single point with band energies (20 atoms, 36 k-points, bands at 4 k-points): 20 s on 4 vCPUs (AMD EPYC).", "Our DFT code, r²SCAN DFPT Γ-point phonons, permittivity and Born charges with their ground state (20 atoms, 36 k-points, further k-points of its own for the field's response): 90 s on 16 vCPUs (AMD EPYC).", "Our DFT code, r²SCAN DFPT Γ-point phonons with their ground state (20 atoms, 120 k-points): 3.3 min on 16 vCPUs (AMD EPYC).", "pydefect, finite-size charge corrections, 27 runs: 2 to 3 s each on 4 vCPUs, summing to 58 s.", "Its runs, timed or not, include those on the perfect crystal, and the semilocal search for the defect's structures."]}}